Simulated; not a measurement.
{"formula": "ZrVCu2Ge4", "space_group": "P4mm", "property": "magnetic ground state among collinear orders", "method": {"name": "r²SCAN", "program": "dft", "known_error": "On metals of V to Ni other than oxides and halides in our tests, it told rightly whether a magnet has a net moment or is an antiferromagnet in 82 of 96, made strong magnets' net moments 14% too large on average, and gave moments to 13 of 22 that have no magnetic order. Its competing phases and elements may have used any of our builds. Put on one zero, their energies agreed within 0.13 meV per atom in nine of ten, but about one magnetic run in fifty ended in another state."}, "notes": ["The moments are spins alone, and a site's is that within a sphere whose radius is about 0.4 of its atom's shortest bond.", "Moments that are too large can reverse the polarisation's sign, as they do in iron.", "In our tests r²SCAN made most magnetic metals' net moments too large, a few by over half. A weak moment can be several times too large, and even a large one may not be real."], "caution": "Some of these results are doubtful; see the notes after them.", "values": {"magnetic_order": "ferromagnetic", "kind_of_order_is_decided_in_this_method": false, "net_moment_μB_per_formula_unit": 0.08, "magnetisation_T": 0.008, "site_moments_μB": {"V": 0.14}, "spin_polarisation_at_fermi_level_percent": -9, "list_of_orders": [{"order": "spins opposed in all of the V–V pairs at 8.94 Å", "energy_meV_per_magnetic_atom": -0.3}, {"order": "parallel spins", "energy_meV_per_magnetic_atom": 0}, {"order": "no moments", "energy_meV_per_magnetic_atom": 0.8}]}, "structure": {"cell": {"a": 3.69, "c": 8.935}, "sites": [["Zr", "1a", 0, 0, 0], ["V", "1b", 0.5, 0.5, 0.4624], ["Cu", "2c", 0.5, 0, 0.7194], ["Ge", "1a", 0, 0, 0.5398], ["Ge", "1b", 0.5, 0.5, 0.9012], ["Ge", "2c", 0.5, 0, 0.2465]], "relaxed_in": "r²SCAN", "starting_structure": "a calculated one from the Open Quantum Materials Database"}, "ground_state": {"method": "r²SCAN", "program": "dft", "energy_above_hull_meV_per_atom": 51}, "notes_on_the_results": {"notes": ["By their coarse meshes of k-points, the list's energies can be several meV off.", "The polarisation is averaged over about 0.1 eV, and is negative since it favours the minority spin.", "The magnetic order is undecided, since the lowest states are too close to rank with confidence. The values are for one of them. DFT often gives a metal weak moments that the real one lacks, so this one's may not be real.", "No state is clearly lower than this one, of those found from seven collinear starts. The list's distances and energies, per V, are from rougher runs with fewer k-points, on the structure relaxed from parallel spins. With the two compared states relaxed and with the full k-points, the lowest of them lies 0.1 meV per V below this state, which is too little to count."]}}